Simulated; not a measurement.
{"formula": "RhPtZn", "space_group": "Pm", "property": "electric field gradients and quadrupole couplings", "method": {"name": "r²SCAN", "program": "dft", "known_error": "These runs use's own PAW data, which differ from the ground state's."}, "notes": ["The gradients are for atoms at rest. Vzz is the tensor's principal value of largest size. A coupling is the size of eQVzz/h, for the isotope's tabulated quadrupole moment Q (Stone, IAEA, INDC(NDS)-0833, 2021). A site's number counts its element's sites in the structure's order.", "Spin–orbit coupling is left out, which can move the gradients at and beside Pt. In our tests it moved some heavy elements' by next to nothing, and Bi's in Bi₂Se₃ by over half."], "caution": "Some of these results are doubtful; see the notes after them.", "structure": {"cell": {"a": 4.596, "b": 2.782, "c": 6.695, "beta": 99.67}, "sites": [["Rh", "1a", 0, 0, 0], ["Rh", "1a", 0.2627, 0, 0.6614], ["Pt", "1a", 0.5179, 0, 0.3126], ["Pt", "1b", 0.7652, 0.5, 0.6641], ["Zn", "1b", 0.0261, 0.5, 0.3337], ["Zn", "1b", 0.4924, 0.5, 0.9829]], "relaxed_in": "r²SCAN", "starting_structure": "a calculated one from the Open Quantum Materials Database"}, "values": {"sites": {"Rh1": {"Vzz_1e21_V_per_m2": -1.89, "asymmetry": 0.88}, "Rh2": {"Vzz_1e21_V_per_m2": -3.39, "asymmetry": 0.46}, "Pt1": {"Vzz_1e21_V_per_m2": 6.36, "asymmetry": 0.38, "Vzz_axis": "at 76° to its shortest bond (to Zn)"}, "Pt2": {"Vzz_1e21_V_per_m2": -8.23, "asymmetry": 0.96, "Vzz_axis": "at 79° to its shortest bond (to Zn)"}, "Zn1": {"Vzz_1e21_V_per_m2": 1.66, "asymmetry": 0.65, "isotope": "67Zn", "quadrupole_coupling_size_MHz": 4.91, "highest_NQR_line_MHz": 1.38}, "Zn2": {"Vzz_1e21_V_per_m2": -1.84, "asymmetry": 0.68, "isotope": "67Zn", "quadrupole_coupling_size_MHz": 5.42, "highest_NQR_line_MHz": 1.51}}}, "ground_state": {"method": "r²SCAN", "program": "dft", "energy_above_hull_meV_per_atom": 83, "magnetic_order": "none"}, "notes_on_the_results": {"notes": ["By Löwdin's projections in the DFT code, Pt1's d orbitals hold 9.20 electrons, and dxy + dx²−y² − (dxz + dyz)/2 − dz² is −0.07, with z along the axis of Vzz; Pt2's d orbitals hold 8.94 electrons, and dxy + dx²−y² − (dxz + dyz)/2 − dz² is −0.03, with z along the axis of Vzz. These counts move charge from anions to cations, so they compare only between sites with like neighbours, and to about 0.03 electron. A positive imbalance makes Vzz more positive, but uneven p orbitals, which aren't counted, often outweigh it.", "The gradient at Pt1 and Pt2 is what is left of large parts that cancel.", "At Rh1, Rh2, Zn1 and Zn2, a coarser mesh of k-points may change the gradient by up to a quarter, or by 0.04 × 10²¹ V/m² where it is small.", "We haven't compared a gradient at Pt1 and Pt2 with measurement, so the known error doesn't cover it.", "Where the asymmetry is near 1, Vzz's sign and axis say little."]}, "run_times": {"this_property": ["r²SCAN single point with electric field gradients (6 atoms, 4,608 k-points): 66 s on 16 vCPUs (Intel Xeon).", "r²SCAN single point with electric field gradients on a coarser k-mesh as a check (6 atoms, 2,160 k-points): 70 s on 4 vCPUs (Intel Xeon).", "r²SCAN single point (6 atoms, 1,056 k-points): 76 s on 4 vCPUs (Intel Xeon).", "Together these used 27 vCPU-minutes."]}}